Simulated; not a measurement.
{"formula": "Y3Si5ON9", "space_group": "Pbcm", "property": "surface energy and band edges", "of": {"face": "(0 2 1)", "terminations": ["N, with Si at 0.35 Å beneath it as cut", "N, with Y at 0.22 Å beneath it as cut"]}, "method": {"name": "r²SCAN on a slab", "program": "dft"}, "notes": ["The cut parts a slightly buckled plane of atoms, and a face that ends in the whole plane can have very different values.", "The cut breaks 15.0 Y–N (2.36 to 2.90 Å) and 7.5 Si–N (1.73 to 1.77 Å) bonds per nm², for the two new faces together.", "The slab's two sides differ, so its energy and stress are their means, and any pair of numbers is in the order of the terminations.", "The slab is bare and stoichiometric. A learned potential (PET-OMat) chose its cut.", "The remaining notes are on the crystal's structure and ground state.", "The gap in r²SCAN is typically 20 to 30% too narrow, by our tests."], "caution": "Some of these results are doubtful; see the notes after them.", "structure": {"cell": {"a": 4.974, "b": 16.15, "c": 10.664}, "sites": [["Y", "4d", 0.2961, 0.204, 0.25], ["Y", "8e", 0.3375, 0.0999, 0.5713], ["Si", "4c", 0.8176, 0.25, 0], ["Si", "4d", 0.2511, 0.83, 0.25], ["Si", "4d", 0.3901, 0.027, 0.25], ["Si", "8e", 0.1042, 0.5762, 0.1037], ["O", "4d", 0.0818, 0.3329, 0.25], ["N", "4a", 0, 0, 0], ["N", "4d", 0.0588, 0.0629, 0.25], ["N", "4d", 0.404, 0.9242, 0.25], ["N", "8e", 0.0231, 0.1706, 0.056], ["N", "8e", 0.3895, 0.7176, 0.621], ["N", "8e", 0.4471, 0.5676, 0.1203]], "relaxed_in": "r²SCAN", "starting_structure": "a measured one from the Crystallography Open Database", "slab": {"atoms": 216, "thickness_A": 19.3, "surface_cell": {"a": 4.97, "b": 26.75, "gamma": 90.0}}}, "values": {"mean_surface_energy_J_per_m2": null, "ionisation_energy_eV": null, "electron_affinity_eV": null}, "ground_state": {"method": "r²SCAN", "program": "dft", "energy_above_hull_meV_per_atom": 0, "magnetic_order": "none"}, "notes_on_the_results": {"notes": ["As cut, the slab has an electric field inside, from a polar cut or from charge that passes between its sides, and it wasn't relaxed. Another termination of this face needn't have one. Such a field tilts a slab's levels, and makes its energy depend on its thickness. So its figures are unreliable, and none is given as a value."], "on_the_method": {"known_error": "None applies, since it gives no value."}}, "run_times": {"this_property": ["The learned potential PET-OMat, first guess at the structure, which DFT may not use (72 atoms): 14 s on 4 vCPUs (AMD EPYC).", "The learned potential PET-OMat, screening and relaxations of candidate slabs, 7 runs: from 12 s (at most 128 atoms) to 8.5 min (at most 200 atoms, 1 face) on 16 vCPUs (AMD EPYC), summing to 27 min.", "r²SCAN single point, 20 runs: from 13 s (72 atoms, 20 k-points) to 14 min (216 atoms, 33 k-points, cell with vacuum) on 16 vCPUs (AMD EPYC), summing to 59 min.", "r²SCAN single point (216 atoms, 33 k-points, cell with vacuum): 8.9 min on 32 vCPUs (AMD EPYC).", "r²SCAN relaxation in a fixed cell, 2 runs (8 k-points, cell with vacuum, 6 steps): 37 s (72 atoms) and 84 s (144 atoms) on 16 vCPUs (AMD EPYC).", "r²SCAN single point with band energies, 3 runs: from 12 s (72 atoms, 20 k-points, bands at 1 k-point) to 3.0 min (144 atoms, 10 k-points, bands at 18 k-points, cell with vacuum) on 16 vCPUs (AMD EPYC), summing to 3.5 min.", "HSE06 single point (72 atoms, 8 k-points): 39 s on 32 vCPUs (AMD EPYC).", "HSE06 single point (72 atoms, 6 k-points, cell with vacuum): 2.0 min on 16 vCPUs (AMD EPYC).", "Together these used 30 vCPU-hours.", "These runs were for 6 cuts of its faces together."]}}